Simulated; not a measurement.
{"material": "amorphous SiO₂/largely crystalline HfO₂ with an oxide layer of 50% Dy and 50% Gd", "family": "dipole layers between amorphous silica and largely crystalline hafnia", "design": {"dopant": "Dy", "codopant": "Gd", "share": 50}, "added_cations_1e14_per_cm2": {"Dy": 3.63, "Gd": 3.63}, "method": "Learned potentials made this structure. NEP89 quenched the two films, and PET-MAD relaxed them, and then, with every mass set to 25 u, melted the middle of the stack at 5000 K, held it at 3200 K for 4.5 ps, cooled it to 1400 K in 9 ps and then to 100 K, and relaxed it. r²SCAN in VASP at 420 eV (PAW, Γ point, dipole correction) then relaxed it for up to 12 steps, towards 0.12 eV/Å. Atoms tagged 0 stayed where the potentials put them, and those tagged 2 moved as one body. A threshold shift is the vacuum step of a blank, which is the same stack with a layer of HfO₂, less this stack's. The learned potential is poor for open 4f shells, so it melted Y in place of Dy, and only the DFT relaxation tells the two apart. There Dy is trivalent, with its 4f electrons held in the core, so their levels are left out of the gap. The learned potential is poor for open 4f shells, so it melted Y in place of Gd, and only the DFT relaxation tells the two apart. There Gd is trivalent, with its 4f electrons held in the core, so their levels are left out of the gap. Our DFT code has no PAW file of Eu, Gd or Yb with 4f in the core, so VASP calculated these cells. The undoped ones are our DFT code's.", "check_against_measurements": "This method missed its check: for six elements, differences between mean shifts were 0.32 V off, where 0.25 was allowed and predicting no change gives 0.44. That supports a large change's direction, and not its size. The other quantities are unchecked. Measured with Dy alone, in other stacks: about −0.25 V from a 1 nm cap, of which an unknown share reached the interface (Van Elshocht et al., Journal of Vacuum Science and Technology B 27, 209, 2009). Measured with Gd alone, in other stacks: about −0.35 V from a cap of unknown dose, though +0.11 V without the gate's silicon overlayer (Caraveo-Frescas et al., Applied Physics Letters, 2012).", "limits": "There is no silicon channel, gate metal or fixed charge, and the layer was put at the interface by hand. The potentials have no explicit long-range electrostatics. PET-MAD's energies favour large dipoles more than r²SCAN's do, so it probably exaggerates differences between layers. The slab's free faces can set its gap. The melt's height is fixed by an assumed volume for each oxide, which the added thickness mostly repeats.", "note": "This is one small glass. Its step scatters from glass to glass by 0.6 to 1.2 V, depending on the layer, so only the mean of many is a prediction. A state's shares are of its weight inside VASP's PAW spheres, and another division would give other shares.", "caution": "Some of these results are doubtful; see the notes after them.", "zero_of_the_shifts": "The blank only adds HfO₂ to HfO₂, which should shift nothing, yet its vacuum step lies 0.26 ± 0.05 V from that of the stack with no layer, for an unknown cause. So the zero of these shifts is unsure by about that much, and those from the blank were mostly more negative than the measured ones.", "threshold_shift_of_all_cells_V": {"mean": -0.397, "standard_error": 0.07, "cells": 128, "mean_from_the_stack_with_no_layer": -0.133}, "r2SCAN": {"vacuum_step_hafnia_less_silica_eV": -0.598, "slab_gap_eV": 4.227, "highest_filled_state_shares": {"O": 0.94, "Si": 0.0, "Hf": 0.06, "Dy": 0.0, "Gd": 0.0}, "lowest_empty_state_shares": {"O": 0.24, "Si": 0.04, "Hf": 0.38, "Dy": 0.19, "Gd": 0.15}, "threshold_shift_V": -1.046, "largest_force_left_eV_per_angstrom": 0.09, "dopants": {"Dy": {"effective_coordination_number": 4.57, "oxygen_bond_angstrom": 2.219, "share_of_its_oxygens_on_Si": 0.53, "share_of_its_oxygens_on_Hf": 0.47}, "Gd": {"effective_coordination_number": 5.78, "oxygen_bond_angstrom": 2.341, "share_of_its_oxygens_on_Si": 0.26, "share_of_its_oxygens_on_Hf": 0.79}}, "Si_O_Si_bridges": 38, "oxygens_on_one_Si": 20, "O_O_bonds": 0}, "structure_from_the_learned_potentials": {"cell_angstrom": [10.5, 10.5, 29.0], "elements": "O O O O O O Si Si Si O O O Si O Si Si Si Si O O O O O Si O O O Si O O Si O O O Si O O O Si O O Si O O O O O Si Si O Si O O O O O Si O O Si O Si O Si Si Si O O Si O O O O Hf Hf O Hf Hf O O Hf O O O Hf O O O O O O O Hf O Hf O O O O O Hf Hf O O O Hf Hf Hf O Hf O Hf O O O Hf O Hf O O O O O Hf O O O O O Hf O O Hf O Hf O O O Hf O O Hf Hf O O O O Dy O O Gd O Dy O Gd O Gd O O O Gd Dy Dy O", "tags": "11001100000011010001100001110101101101101100000100001011100001010101011112222112122221212122212121222122211211112112121221211112221211111111221211111111111111111111", "positions_angstrom": [[5.288, 8.336, 14.997], [5.747, 5.715, 13.584], [2.245, 6.961, 5.878], [9.739, 0.756, 5.092], [0.228, 0.44, 12.027], [7.288, 10.498, 9.925], [4.377, 3.445, 6.66], [8.325, 4.834, 6.44], [2.793, 5.748, 6.807], [3.972, 4.904, 6.027], [1.731, 2.239, 8.73], [9.006, 8.667, 5.419], [8.415, 2.489, 15.498], [3.211, 0.45, 12.948], [6.05, 4.673, 8.668], [7.176, 0.818, 13.178], [5.438, 9.182, 6.496], [8.047, 7.608, 6.216], [8.058, 1.578, 6.862], [2.259, 2.617, 11.426], [3.322, 6.916, 10.751], [2.16, 9.079, 7.629], [0.265, 2.458, 6.668], [9.608, 6.411, 8.451], [4.755, 3.789, 8.22], [7.009, 3.753, 9.609], [0.626, 5.442, 12.087], [0.427, 9.452, 11.424], [3.973, 8.956, 5.821], [1.919, 8.876, 11.711], [6.451, 1.424, 6.74], [7.609, 2.469, 16.907], [4.497, 3.704, 16.123], [10.213, 9.863, 7.299], [3.067, 7.811, 12.045], [2.713, 4.588, 9.824], [1.187, 9.284, 5.221], [5.314, 5.795, 9.576], [4.23, 5.23, 16.653], [9.506, 5.06, 7.553], [9.506, 6.068, 10.008], [5.947, 6.857, 14.689], [5.422, 9.258, 8.139], [1.712, 4.614, 7.278], [3.032, 2.526, 6.546], [6.487, 8.022, 6.09], [5.645, 2.652, 6.028], [3.662, 5.89, 9.585], [9.346, 2.083, 6.002], [3.34, 6.514, 8.119], [2.411, 8.58, 6.093], [6.914, 4.845, 7.287], [9.962, 8.422, 12.258], [8.411, 7.38, 7.825], [0.35, 9.456, 9.767], [7.48, 1.949, 12.049], [1.782, 3.26, 10.072], [0.404, 7.352, 8.222], [8.251, 6.157, 5.503], [1.647, 2.975, 7.301], [6.047, 0.08, 5.936], [4.439, 10.357, 12.04], [5.942, 1.275, 8.273], [9.993, 4.934, 11.062], [10.173, 9.781, 5.678], [5.841, 10.425, 9.242], [8.738, 3.546, 5.518], [4.701, 0.102, 10.448], [0.667, 8.96, 8.243], [7.599, 7.093, 14.673], [4.38, 8.748, 12.334], [10.296, 6.673, 14.758], [8.011, 10.0, 13.422], [2.07, 4.429, 22.376], [9.067, 4.423, 22.382], [0.318, 0.288, 22.084], [0.323, 7.013, 23.477], [0.507, 0.068, 16.349], [7.51, 9.859, 18.211], [7.321, 5.538, 22.097], [8.605, 3.32, 18.675], [7.321, 0.289, 22.091], [5.572, 5.869, 23.908], [0.302, 3.01, 21.893], [3.819, 1.76, 23.477], [3.695, 2.458, 18.333], [2.068, 0.62, 23.894], [4.103, 5.169, 18.252], [5.567, 3.057, 23.862], [0.314, 9.492, 18.164], [2.078, 8.313, 23.84], [3.837, 8.262, 21.889], [0.314, 1.761, 23.476], [5.58, 7.404, 19.301], [3.828, 7.015, 23.477], [2.142, 9.91, 20.227], [9.074, 8.31, 23.854], [7.786, 7.44, 17.346], [2.074, 5.873, 23.9], [2.062, 3.059, 23.843], [5.573, 9.674, 22.373], [9.054, 8.451, 18.478], [9.07, 0.615, 23.902], [3.823, 0.289, 22.082], [5.578, 8.311, 23.852], [7.256, 0.462, 19.835], [5.41, 2.166, 17.25], [5.573, 4.424, 22.385], [5.493, 9.908, 20.223], [7.013, 6.06, 19.729], [2.034, 4.441, 20.208], [9.053, 8.408, 14.024], [5.565, 0.614, 23.9], [5.095, 0.418, 16.468], [8.836, 7.043, 19.844], [7.317, 1.761, 23.484], [5.648, 4.607, 20.331], [9.069, 9.674, 22.375], [9.163, 9.743, 20.22], [9.076, 5.867, 23.906], [3.827, 3.01, 21.896], [7.267, 1.859, 14.477], [3.825, 5.537, 22.092], [1.279, 5.711, 13.893], [8.438, 4.047, 14.968], [9.044, 4.497, 20.247], [10.139, 4.091, 17.601], [9.061, 3.058, 23.86], [7.315, 3.008, 21.899], [2.071, 9.679, 22.369], [1.86, 9.051, 15.891], [0.32, 5.535, 22.091], [3.791, 8.522, 19.757], [6.406, 2.067, 19.036], [0.384, 0.385, 19.669], [9.098, 1.611, 19.621], [7.438, 4.936, 18.153], [2.223, 7.249, 19.291], [3.857, 3.851, 19.72], [0.85, 1.41, 17.971], [0.317, 8.26, 21.891], [7.326, 7.015, 23.484], [1.965, 7.576, 17.287], [7.327, 8.259, 21.894], [3.725, 8.68, 17.738], [0.146, 3.675, 10.192], [2.007, 1.156, 15.414], [8.116, 2.011, 10.018], [1.427, 3.834, 14.556], [2.734, 5.923, 16.248], [5.92, 8.594, 17.253], [2.747, 6.95, 13.372], [1.474, 1.794, 13.175], [8.73, 4.396, 11.867], [3.706, 10.009, 15.003], [5.618, 0.416, 13.025], [8.9, 5.813, 16.386], [9.863, 1.76, 15.547], [5.47, 6.195, 16.18], [0.027, 6.931, 17.696], [1.569, 3.053, 16.638], [7.15, 4.07, 13.134], [0.325, 5.861, 19.745], [9.59, 9.377, 15.643]]}, "structure_after_r2SCAN": {"cell_angstrom": [10.5, 10.5, 29.0], "elements": "O O O O O O Si Si Si O O O Si O Si Si Si Si O O O O O Si O O O Si O O Si O O O Si O O O Si O O Si O O O O O Si Si O Si O O O O O Si O O Si O Si O Si Si Si O O Si O O O O Hf Hf O Hf Hf O O Hf O O O Hf O O O O O O O Hf O Hf O O O O O Hf Hf O O O Hf Hf Hf O Hf O Hf O O O Hf O Hf O O O O O Hf O O O O O Hf O O Hf O Hf O O O Hf O O Hf Hf O O O O Dy O O Gd O Dy O Gd O Gd O O O Gd Dy Dy O", "tags": "11001100000011010001100001110101101101101100000100001011100001010101011112222112122221212122212121222122211211112112121221211112221211111111221211111111111111111111", "positions_angstrom": [[5.543, 8.183, 14.758], [5.914, 5.582, 13.357], [2.245, 6.961, 5.878], [9.739, 0.756, 5.092], [0.29, 0.375, 12.053], [7.316, 10.455, 9.857], [4.377, 3.445, 6.66], [8.325, 4.834, 6.44], [2.793, 5.748, 6.807], [3.972, 4.904, 6.027], [1.731, 2.239, 8.73], [9.006, 8.667, 5.419], [8.701, 2.237, 15.208], [3.347, 0.488, 12.878], [6.05, 4.673, 8.668], [7.364, 0.638, 12.993], [5.438, 9.182, 6.496], [8.047, 7.608, 6.216], [8.058, 1.578, 6.862], [2.274, 2.598, 11.412], [3.358, 6.921, 10.708], [2.16, 9.079, 7.629], [0.265, 2.458, 6.668], [9.608, 6.411, 8.451], [4.755, 3.789, 8.22], [7.01, 3.725, 9.593], [0.769, 5.37, 12.027], [0.52, 9.432, 11.387], [3.973, 8.956, 5.821], [2.046, 8.931, 11.617], [6.451, 1.424, 6.74], [8.033, 2.169, 16.679], [4.782, 3.533, 15.802], [10.213, 9.863, 7.299], [3.149, 7.835, 11.983], [2.75, 4.571, 9.818], [1.187, 9.284, 5.221], [5.333, 5.806, 9.558], [4.459, 5.056, 16.341], [9.506, 5.06, 7.553], [9.554, 6.07, 10.006], [6.163, 6.702, 14.467], [5.422, 9.258, 8.139], [1.712, 4.614, 7.278], [3.032, 2.526, 6.546], [6.487, 8.022, 6.09], [5.645, 2.652, 6.028], [3.682, 5.876, 9.57], [9.346, 2.083, 6.002], [3.34, 6.514, 8.119], [2.411, 8.58, 6.093], [6.914, 4.845, 7.287], [10.132, 8.303, 12.155], [8.411, 7.38, 7.825], [0.378, 9.492, 9.744], [7.758, 1.794, 11.901], [1.802, 3.254, 10.068], [0.404, 7.352, 8.222], [8.251, 6.157, 5.503], [1.647, 2.975, 7.301], [6.047, 0.08, 5.936], [4.512, 10.374, 11.938], [5.942, 1.275, 8.273], [10.073, 4.929, 11.043], [10.173, 9.781, 5.678], [5.855, 10.413, 9.212], [8.738, 3.546, 5.518], [4.692, 0.124, 10.352], [0.667, 8.96, 8.243], [7.816, 6.906, 14.528], [4.466, 8.768, 12.269], [10.506, 6.535, 14.571], [8.119, 9.778, 13.282], [2.389, 4.196, 22.015], [9.386, 4.189, 22.021], [0.637, 0.054, 21.724], [0.642, 6.779, 23.116], [0.728, -0.091, 16.129], [7.886, 9.646, 17.889], [7.64, 5.305, 21.736], [8.959, 3.06, 18.42], [7.64, 0.056, 21.73], [5.891, 5.635, 23.548], [0.621, 2.776, 21.532], [4.138, 1.526, 23.116], [4.044, 2.234, 18.011], [2.387, 0.386, 23.533], [4.246, 4.906, 17.92], [5.886, 2.824, 23.501], [0.647, 9.277, 17.894], [2.397, 8.079, 23.48], [4.156, 8.028, 21.528], [0.633, 1.527, 23.115], [5.787, 7.151, 18.984], [4.147, 6.781, 23.116], [2.445, 9.694, 19.902], [9.392, 8.076, 23.493], [7.969, 7.085, 17.312], [2.393, 5.639, 23.539], [2.38, 2.826, 23.482], [5.892, 9.441, 22.012], [9.382, 8.218, 18.193], [9.388, 0.381, 23.541], [4.141, 0.056, 21.722], [5.897, 8.077, 23.491], [7.567, 0.225, 19.511], [5.781, 1.997, 16.944], [5.892, 4.19, 22.024], [5.822, 9.663, 19.859], [7.336, 5.872, 19.301], [2.36, 4.172, 19.867], [9.235, 8.237, 13.903], [5.883, 0.381, 23.539], [5.426, 0.26, 16.234], [9.172, 6.792, 19.549], [7.636, 1.527, 23.123], [5.952, 4.434, 19.962], [9.388, 9.44, 22.014], [9.48, 9.486, 19.894], [9.395, 5.634, 23.545], [4.146, 2.777, 21.535], [7.438, 1.65, 14.31], [4.144, 5.303, 21.731], [1.521, 5.591, 13.803], [8.673, 3.803, 14.72], [9.34, 4.269, 19.932], [10.502, 3.926, 17.446], [9.379, 2.824, 23.499], [7.634, 2.774, 21.538], [2.39, 9.445, 22.008], [2.032, 8.906, 15.608], [0.638, 5.302, 21.73], [4.077, 8.27, 19.427], [6.698, 1.822, 18.736], [0.676, 0.144, 19.409], [9.375, 1.36, 19.382], [7.708, 4.573, 17.839], [2.515, 7.033, 18.962], [4.194, 3.611, 19.421], [1.05, 1.234, 17.733], [0.636, 8.026, 21.53], [7.644, 6.781, 23.123], [2.209, 7.444, 17.002], [7.646, 8.025, 21.533], [3.96, 8.533, 17.409], [0.175, 3.678, 10.137], [2.269, 1.019, 15.313], [8.144, 1.959, 9.838], [1.64, 3.725, 14.484], [2.986, 5.805, 15.924], [6.209, 8.446, 17.005], [2.865, 6.969, 13.304], [1.545, 1.738, 13.178], [8.802, 4.429, 11.847], [3.933, 9.85, 14.824], [5.784, 0.378, 12.817], [9.149, 5.553, 16.162], [10.129, 1.484, 15.1], [5.707, 6.035, 15.954], [0.302, 6.748, 17.394], [2.062, 2.881, 16.565], [7.236, 3.872, 12.997], [0.621, 5.556, 19.367], [9.758, 9.158, 15.549]]}, "notes_on_the_results": {"known_limit": "Where our DFT code holds a lanthanide's 4f shell in the core, it uses pslibrary's PAW files with an added f projector. That projector was set by agreement with VASP, so a repeat in VASP isn't wholly independent. "}, "run_times": ["melt and quench of 2 cells with the learned potential PET-MAD, 64 runs (164 atoms): 2,118 to 5,476 s each on 4 vCPUs (AMD EPYC, Intel Xeon).", "r²SCAN relaxation in VASP, 128 runs (164 atoms): 1,031 to 5,583 s each on 16 vCPUs (AMD EPYC, Intel Xeon).", "HSE06 single point in VASP, 4 runs (164 atoms): 1,487 to 2,239 s each on 16 vCPUs (AMD EPYC)."]}